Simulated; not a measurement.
{"material": "MgB₂ on GaN(0001)", "family": "contacts to nitride semiconductors", "design": {"semiconductor": "GaN", "face": "(0001)", "contact": "MgB2"}, "name": "MgB₂ on GaN(0001)", "semiconductor": "GaN", "semiconductor_face": "(0001)", "contact": "MgB2", "contact_structure": "relaxed from COD 1000026", "contact_space_group": "P6/mmm", "spin": "none, so any magnetic order is left out", "terminating_element": null, "segregated_element": null, "method": "Periodic cells of alternating semiconductor and contact, each with two interfaces and its own orientation of the contact, which takes the strain. The learned potential PET-MAD chose each cell's endings and arrangement. Our DFT code then relaxed all but the semiconductor's middle in r²SCAN (PAW, 480 eV). A barrier joins r²SCAN's Fermi level to the bulk's HSE06 band edges through the electrostatic potential in that middle, with spin–orbit coupling in the valence edge. It is the named face's, and the interface energy is the mean of that face's and the opposite one's. The interface energy is against the bulk semiconductor and the strained contact, whose strain energy is the learned potential's, at the chemical potentials given, and against the pure element for any added atoms. A relaxation has settled once its forces are under 0.12 eV/Å and the next step promises under 0.03 eV, or once they are under 0.35 eV/Å and two steps have gained under 0.03 eV.", "check_against_measurements": {"summary": "This method failed its comparison with measurements on such contacts. Against published electron barriers of 13 contacts on GaN and AlN, it was 1.16 eV off (root mean square), though studies of n-type and p-type layers differ by more than that among themselves. Within one study, the difference between two contacts was 1.00 eV off, which is worse than the 0.42 eV of predicting none. AlGaN₂, BN, most compounds and interface energies are unchecked. That comparison came before the search was made to favour stoichiometric faces, and a rerun of most of its cases was still worse than predicting none. The calculated gaps of GaN and AlN are 3.15 and 5.61 eV, against a measured 3.43 (Liu et al., MRS Proceedings) and 6.02 (Physical Review B 82, 075208, 2010). So these values are this method's, and aren't known to be a real contact's.", "properties": {}}, "notes": ["a negative interface energy may mean that the two crystals gain by reacting, or may come from a free chemical potential's being put in the middle of its range. The barrier is that of the arrangements found, and another search could give a different one", "on this polar face the barrier is rough, as the potential's slope in the semiconductor's middle is followed in a straight line to the face", "every interface is clean and at 0 K; the search lets the outer 3 to 4 Å of each crystal mix, which for a reactive metal can take up most or all of the contact, as that may be only 11 Å thick", "the search is short and can miss the lowest arrangement, and the barriers have no image lowering or band bending", "the k-mesh is shifted to leave out the zone's centre, so states at a band's very edge aren't sampled; a negative barrier means that the Fermi level lies in the band, and its size is rough", "VASP supplied the band edges' small steps from the k-mesh to the true extrema, and the spin–orbit shift", "the search could add or remove outer atoms, so the element that meets the contact needn't be the one that usually ends this face"], "caution": "Some of these results are doubtful; see the notes after them.", "electron_barrier_eV": 1.61, "hole_barrier_eV": 1.54, "hse06_band_gap_eV": 3.15, "interface_energy_J_per_m2": -0.56, "values_are": "means over the cells", "cells_without_a_result": 0, "barrier_standard_error_eV": 0.27, "barrier_standard_error_is": "from the 0.27 eV by which such a contact's cells usually scatter", "chemical_potentials_against_the_elements_eV": {"Ga": -0.65, "N": -0.65, "Mg": -0.27, "B": -0.14}, "cells": [{"contact_face": "(0001)", "contact_strains_percent": [3.9, 3.9], "area_angstrom2": 26.4, "formula": "B25Ga24Mg15N27", "electron_barrier_eV": 1.61, "hole_barrier_eV": 1.54, "interface_energy_J_per_m2": -0.56, "rough_electron_barrier_at_the_opposite_face_eV": 2.3, "k_mesh": [6, 6, 1], "largest_force_eV_per_angstrom": 0.086, "relaxation_settled": true, "thickest_mixed_layer_angstrom": 0.0, "contact_atoms": 40, "contact_atoms_over_3.6_angstrom_from_the_semiconductors": 27, "structure_from_the_learned_potential": {"lattice_angstrom": [[0.0, 5.523, 0.0], [-4.783, -2.761, 0.0], [1.587, -0.927, 37.592]], "species": ["B", "B", "B", "B", "B", "B", "Mg", "Mg", "Mg", "N", "N", "N", "Ga", "Ga", "Ga", "N", "N", "N", "Ga", "Ga", "Ga", "N", "N", "N", "Ga", "Ga", "Ga", "N", "N", "N", "Ga", "Ga", "Ga", "N", "N", "N", "Ga", "Ga", "Ga", "N", "N", "N", "Ga", "Ga", "Ga", "N", "N", "N", "Ga", "Ga", "Ga", "N", "N", "N", "Ga", "Ga", "Ga", "B", "N", "N", "N", "Mg", "Mg", "Mg", "B", "B", "B", "B", "B", "B", "Mg", "Mg", "Mg", "B", "B", "B", "B", "B", "B", "Mg", "Mg", "Mg", "B", "B", "B", "B", "B", "B", "Mg", "Mg", "Mg"], "cartesian_positions_angstrom": [[-3.184, 1.833, -14.265], [0.005, 1.833, -14.265], [-1.589, -0.928, -14.265], [-3.182, 3.673, -14.263], [-1.588, 0.912, -14.264], [-4.776, 0.912, -14.263], [-3.181, -0.01, -12.696], [-1.587, 2.751, -12.696], [0.008, 5.512, -12.696], [-3.186, 0.0, -10.69], [-1.591, 2.761, -10.69], [-4.78, -2.761, -10.69], [-3.185, 1.841, -10.054], [-4.779, -0.92, -10.054], [-1.591, -0.92, -10.054], [-4.78, -0.92, -8.092], [-3.186, 1.841, -8.092], [-1.592, 4.602, -8.092], [-3.186, 0.001, -7.465], [-1.592, 2.762, -7.465], [-4.78, 2.762, -7.465], [-3.187, -0.0, -5.507], [0.001, -0.0, -5.507], [-1.593, 2.761, -5.507], [0.002, 1.841, -4.873], [-1.593, -0.92, -4.873], [-3.187, 1.841, -4.873], [0.0, 1.841, -2.917], [-1.594, -0.92, -2.917], [-3.188, 1.841, -2.917], [-3.188, 0.0, -2.277], [0.0, 0.0, -2.277], [-1.594, 2.761, -2.277], [-3.188, 0.0, -0.32], [0.0, 0.0, -0.32], [-1.594, 2.761, -0.32], [0.0, 1.841, 0.32], [-1.594, -0.92, 0.32], [-3.188, 1.841, 0.32], [0.0, 1.841, 2.277], [-1.594, -0.92, 2.277], [-3.188, 1.841, 2.277], [-3.188, 0.0, 2.917], [0.0, 0.0, 2.917], [-1.594, 2.761, 2.917], [-3.187, 0.001, 4.871], [-0.005, 0.001, 4.871], [-1.596, 2.757, 4.871], [0.004, 1.844, 5.51], [-1.595, -0.926, 5.51], [-3.194, 1.844, 5.51], [-3.206, 1.848, 7.46], [-4.772, -0.913, 7.46], [-1.598, 4.585, 7.46], [-3.187, 0.003, 8.109], [-0.008, 0.002, 8.111], [-1.598, 2.755, 8.111], [-1.598, 0.919, 10.028], [-2.889, 0.173, 10.042], [-0.307, 0.173, 10.044], [-1.598, 2.409, 10.044], [-4.527, -0.772, 11.064], [-1.599, 4.303, 11.068], [-3.449, 1.988, 11.07], [-0.007, 3.682, 12.993], [-3.195, -1.84, 12.993], [-1.602, 2.744, 13.031], [-3.182, 0.008, 13.03], [-0.021, 0.008, 13.03], [-1.601, 0.921, 13.056], [-1.602, -0.939, 14.692], [-3.212, 1.85, 14.691], [0.009, 1.85, 14.692], [-0.006, 3.679, 16.441], [-1.6, 0.918, 16.43], [-3.194, -1.843, 16.441], [-1.599, 2.759, 16.433], [-3.194, -0.004, 16.433], [-0.004, -0.004, 16.432], [-1.599, -0.926, 18.163], [-3.194, 1.837, 18.164], [-0.004, 1.837, 18.164], [-0.003, 3.675, 19.89], [-1.598, 0.914, 19.889], [-3.192, -1.848, 19.89], [-1.596, 2.754, 19.893], [-3.191, -0.008, 19.893], [-0.002, -0.008, 19.893], [-1.597, -0.93, 21.594], [-3.191, 1.831, 21.594], [-0.003, 1.831, 21.594]]}, "structure_relaxed_in_r2scan": {"lattice_angstrom": [[0.0, 5.523, 0.0], [-4.783, -2.761, 0.0], [1.594, -0.926, 37.659]], "species": ["B", "B", "B", "B", "B", "B", "Mg", "Mg", "Mg", "N", "N", "N", "Ga", "Ga", "Ga", "N", "N", "N", "Ga", "Ga", "Ga", "N", "N", "N", "Ga", "Ga", "Ga", "N", "N", "N", "Ga", "Ga", "Ga", "N", "N", "N", "Ga", "Ga", "Ga", "N", "N", "N", "Ga", "Ga", "Ga", "N", "N", "N", "Ga", "Ga", "Ga", "N", "N", "N", "Ga", "Ga", "Ga", "B", "N", "N", "N", "Mg", "Mg", "Mg", "B", "B", "B", "B", "B", "B", "Mg", "Mg", "Mg", "B", "B", "B", "B", "B", "B", "Mg", "Mg", "Mg", "B", "B", "B", "B", "B", "B", "Mg", "Mg", "Mg"], "cartesian_positions_angstrom": [[-3.187, 1.838, -14.253], [0.001, 1.838, -14.252], [-1.593, -0.924, -14.252], [-3.183, 3.676, -14.253], [-1.588, 0.914, -14.253], [-4.777, 0.914, -14.253], [-3.185, -0.005, -12.692], [-1.59, 2.757, -12.692], [0.004, 5.518, -12.692], [-3.186, -0.001, -10.692], [-1.592, 2.76, -10.692], [-4.78, -2.763, -10.692], [-3.186, 1.84, -10.05], [-4.78, -0.922, -10.05], [-1.592, -0.922, -10.05], [-4.781, -0.921, -8.09], [-3.187, 1.84, -8.09], [-1.592, 4.601, -8.09], [-3.187, -0.001, -7.463], [-1.592, 2.76, -7.463], [-4.781, 2.76, -7.463], [-3.188, -0.0, -5.504], [0.001, -0.0, -5.504], [-1.593, 2.761, -5.504], [0.001, 1.84, -4.874], [-1.593, -0.921, -4.874], [-3.188, 1.84, -4.874], [0.0, 1.841, -2.917], [-1.594, -0.92, -2.917], [-3.188, 1.841, -2.917], [-3.188, 0.0, -2.277], [0.0, 0.0, -2.277], [-1.594, 2.761, -2.277], [-3.188, 0.0, -0.32], [0.0, 0.0, -0.32], [-1.594, 2.761, -0.32], [0.0, 1.841, 0.32], [-1.594, -0.92, 0.32], [-3.188, 1.841, 0.32], [0.0, 1.841, 2.277], [-1.594, -0.92, 2.277], [-3.188, 1.841, 2.277], [-3.188, 0.0, 2.917], [0.0, 0.0, 2.917], [-1.594, 2.761, 2.917], [-3.185, 0.002, 4.87], [-0.004, 0.002, 4.87], [-1.595, 2.756, 4.87], [0.006, 1.844, 5.502], [-1.595, -0.928, 5.502], [-3.195, 1.844, 5.502], [-3.205, 1.848, 7.454], [-4.768, -0.913, 7.454], [-1.595, 4.583, 7.454], [-3.184, 0.002, 8.093], [-0.007, 0.002, 8.093], [-1.595, 2.753, 8.094], [-1.595, 0.918, 10.005], [-2.883, 0.174, 10.032], [-0.306, 0.174, 10.031], [-1.595, 2.405, 10.032], [-4.518, -0.769, 11.015], [-1.596, 4.292, 11.016], [-3.456, 1.992, 11.015], [0.002, 3.674, 12.969], [-3.185, -1.846, 12.969], [-1.607, 2.747, 13.011], [-3.187, 0.009, 13.012], [-0.026, 0.009, 13.01], [-1.591, 0.913, 13.056], [-1.603, -0.929, 14.725], [-3.205, 1.844, 14.719], [-0.002, 1.843, 14.724], [-0.034, 3.696, 16.471], [-1.631, 0.934, 16.472], [-3.224, -1.829, 16.471], [-1.584, 2.748, 16.468], [-3.178, -0.013, 16.468], [0.013, -0.014, 16.466], [-1.602, -0.922, 18.216], [-3.198, 1.839, 18.215], [-0.008, 1.837, 18.216], [-0.028, 3.691, 19.936], [-1.623, 0.929, 19.934], [-3.218, -1.832, 19.936], [-1.575, 2.743, 19.939], [-3.17, -0.019, 19.939], [0.02, -0.019, 19.94], [-1.595, -0.928, 21.64], [-3.19, 1.834, 21.641], [-0.001, 1.833, 21.64]]}}], "notes_on_the_results": {"known_limit": "This design's search didn't favour stoichiometric faces.", "notes": ["in cell 1 the two interfaces together hold much more N than the semiconductor's formula gives, as the search could add and remove atoms; a real contact with less N to draw on could have another barrier", "the chemical potentials given are in the middle of the range that the two crystals allow; the search could add or remove atoms at those, as if from a reservoir, and the interface energy includes what that gained; had the two crystals been their only source, with pure elements left over, the same cells would give about 0.2 J/m², or less if those elements reacted in turn"]}, "run_times": ["structure search with the learned potential PET-MAD, 2 runs (91 to 216 atoms): 311 to 619 s each on 16 vCPUs (Intel Xeon).", "r²SCAN relaxation in our DFT code (91 atoms): 91 s on 16 vCPUs (AMD EPYC).", "r²SCAN single point in our DFT code (91 atoms): 154 s on 16 vCPUs (AMD EPYC)."]}